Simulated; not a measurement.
{"formula": "ZnPdBr6", "space_group": "C2/m", "property": "relaxed structure and formation energy", "method": {"name": "r²SCAN+rVV10", "program": "dft", "known_error": "On crystals of molecules or chains in our tests, it missed measured formation enthalpies by 0.07 eV per atom and volumes by 3% on average. Its competing phases and elements may have used any of our builds. Put on one zero, their energies agreed within 0.13 meV per atom in nine of ten, but about one magnetic run in fifty ended in another state."}, "notes": ["A learned potential took the relaxation's first steps, and DFT finished it. No distortion of lower symmetry was looked for, except any that an order of spins or orbitals brings, so the crystal may be unstable against one.", "The hull is built from a list of measured and predicted phases of these elements, in the same method. Most of those were relaxed by a learned potential and then loosely by DFT, which in a few left the potential's cell as it was.", "In our tests the cohesive energies of 22 transition metals missed by 0.4 eV per atom on average, and a compound carries its elements' errors in proportion.", "A label such as Br1 counts that element's sites, in the structure's order.", "Our list of phases has no other structure of this formula, so none was compared."], "caution": "Some of these results are doubtful; see the notes after them.", "values": {"formation_energy_eV_per_atom": -0.491, "energy_above_hull_meV_per_atom": 64, "cohesive_energy_eV_per_atom": 2.37, "band_gap_eV": 0.54, "gap_is_direct": false, "least_direct_gap_eV": 0.66, "density_g_per_cm3": 4.38, "volume_Å3_per_atom": 30.84, "magnetic_order": "none", "dimensions_of_bonding": 1, "is_polar": false, "nearest_neighbours_Å": {"Pd–Br": 2.48, "Zn–Br": 2.59}, "neighbours": {"Zn": "6 Br (4 at 2.59 and 2 at 2.64 Å) [ZnBr₆ octahedron, angles 82 to 98°]", "Pd": "6 Br (2 at 2.48 and 4 at 2.49 Å) [PdBr₆ octahedron, angles 87 to 93°]", "Br1": "1 Pd at 2.48 Å and 1 Zn at 2.64 Å (Pd–Br–Zn 77°)", "Br2": "1 Pd at 2.49 Å and 1 Zn at 2.59 Å (Pd–Br–Zn 78°)"}, "shortest_distances_of_other_pairs_Å": {"Zn–Pd": 3.2}, "lowest_mixture_of_other_formulas": [{"formula": "PdBr3", "space_group": "C2/c", "share_of_atoms": 0.5, "formation_energy_eV_per_atom": -0.351, "structure_is_by_analogy": true}, {"formula": "ZnBr2", "space_group": "I4_1/acd", "share_of_atoms": 0.375, "formation_energy_eV_per_atom": -1.011, "structure_is_from": "the Materials Project"}, {"formula": "Br2", "share_of_atoms": 0.125}], "energy_above_that_mixture_meV_per_atom": 64}, "structure": {"cell": {"a": 7.905, "b": 10.412, "c": 6.398, "beta": 110.46}, "sites": [["Zn", "2a", 0, 0, 0], ["Pd", "2c", 0, 0, 0.5], ["Br", "4i", 0.2693, 0, 0.3856], ["Br", "8j", 0.1285, 0.1659, 0.7929]], "relaxed_in": "r²SCAN+rVV10", "before_relaxation": {"source": "a calculated one from the Alexandria database", "space_group": "C2/m", "cell": {"a": 8.302, "b": 12.016, "c": 6.539, "beta": 119.37}, "sites": [["Zn", "2a", 0, 0, 0], ["Pd", "2c", 0, 0, 0.5], ["Br", "4i", 0.2759, 0, 0.4374], ["Br", "8j", 0.1355, 0.1436, 0.821]]}}, "notes_on_the_results": {"notes": ["With a gap as narrow as this crystal's, r²SCAN+rVV10 can put the wrong valley lowest, as it does in Ge.", "Through its 6 Br, Zn shares faces with 2 Pd. Through its 6 Br, Pd shares faces with 2 Zn.", "The strongest bonds, judged by their lengths, form chains, and the shortest contact between those is Br–Br at 3.20 Å.", "The formation energy is relative to hcp Zn, fcc Pd (ferromagnetic in r²SCAN+rVV10, unlike the real metal; the moments lower that metal by about 10 meV per Pd atom) and solid Br₂.", "No moments survive from a start with parallel spins.", "The band gap is indirect, from Γ to the zone-boundary point k = (0, 1, 0.5). The least direct gap lies at Γ. Here k is in the reciprocal axes of the conventional cell.", "In our tests on compounds of Rh, Ir, Pd, Pt or Au with oxygen or a halogen, so narrow a gap in r²SCAN+rVV10 was typically 45 to 65% narrower than HSE06's, which may itself be too wide."]}, "run_times": {"relaxation_and_ground_state": ["The learned potential PET-MAD, first guess at the structure, which DFT may not use (8 atoms): 18 s on 4 vCPUs (Intel Xeon).", "r²SCAN+rVV10 single point, 2 runs (8 atoms): 11 s (36 k-points, spin-polarised) and 19 s (192 k-points) on 4 vCPUs (Intel Xeon).", "r²SCAN+rVV10 relaxation, 3 runs (8 atoms): from 11 s (80 k-points, 5 steps) to 16 s (80 k-points, 9 steps) on 16 vCPUs (Intel Xeon), summing to 41 s.", "r²SCAN+rVV10 single point with band energies (8 atoms, 96 k-points, bands at 173 k-points): 14 s on 16 vCPUs (Intel Xeon).", "r²SCAN+rVV10 single point with band energies (8 atoms, 96 k-points, bands at 20 k-points): 28 s on 4 vCPUs (Intel Xeon).", "Together these used 20 vCPU-minutes."]}}